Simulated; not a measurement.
{"fragment": "Zr(cyclo[CCHCHCHCH])CpCl2", "formula": "ZrC10H9Cl2", "abbreviations": {"Cp": "cyclopentadienyl, C5H5"}, "face": "D0₂₃-ZrAl₃(110)", "about": "Part of a network of reactions for the thermal atomic layer deposition of ZrAl3 on itself. The slab was cut from the crystal at rev-vdW-DF2's lattice (a = 4.007, c = 17.296 Å), and is 8.6 Å thick, with its lowest 57% of atoms held and Al outermost. In rev-vdW-DF2 it had the lowest surface energy of 26 endings of 5 low-index faces that aren't polar, each in its smallest cell, at chemical potentials midway between those of the film's equilibria with its two neighbouring solids. In rev-vdW-DF2's tests of this slab with Cl, CO and an adatom, a finer k-mesh than the energies' moved an energy of adsorption by up to 0.03 eV (1.9%), a wider cell (where the site was the same) by 0.01 eV (0.7%), and more held layers by 0.05 eV (3.6%), where the percentages are of those energies' mean size. The film is taken to be this form of the crystal, though it may grow in another, or be amorphous.", "method": "Plane-wave PAW DFT. rev-vdW-DF2 made the structures and vibrations, from starts that learned potentials proposed, and r²SCAN+rVV10, optB88-vdW and RPBE are single points on those structures. optB88-vdW is close kin to rev-vdW-DF2, so their agreement shows little, and RPBE has no dispersion, so it binds large fragments too weakly. A star marks what is adsorbed. Each fragment is alone in its cell on a clean face, where a film that grows is crowded and rough. Energies are electronic, with no zero-point energy unless they say so. The slab is Al110Zr30, with its lowest 80 atoms held, in a cell of 2.45 nm² by 27.5 Å, with a dipole correction. Its k-mesh is 2×2 shifted for structures and 2×2 shifted for energies, which are extrapolated from a Gaussian smearing of 0.2 eV. Each energy had a search for lower electronic states. rev-vdW-DF2's also tested for a magnet, and the other methods have spin only where it found one. Free molecules and solids were relaxed in rev-vdW-DF2 too, in cells and meshes of their own, and each method has one cutoff for them and the slab. Atoms count as bonded within 1.22 times the sum of their covalent radii plus 0.1 Å, and hollows of different stacking aren't told apart. Wavenumbers are with the slab held still, so by the reduced mass the stretch of a bond to one of its atoms is too low, by up to about half where that atom is much the lighter.", "search": "The learned potential PET-MAD relaxed 112 starts, which were made by docking it at random sites. It then tried 96 changes to the lowest. Another learned potential relaxed 144 more starts. DFT relaxed 4 of the proposed structures.", "known_errors": ["Against 9 binding energies of H, O and small molecules on Ru, Rh and Ir, derived from measurements, the mean absolute error was 0.33 eV (29% of the mean size) in rev-vdW-DF2, 0.49 (43%) in r²SCAN+rVV10, 0.33 (29%) in optB88-vdW and 0.29 (25%) in RPBE. In rev-vdW-DF2, all of them were too strong. RPBE's error is mostly that of NH₃ and two alkanes, which it binds too weakly or not at all. In rev-vdW-DF2, 7 differences between them of over 0.2 eV (0.61 on average) were 25% off, and 100% had the right sign. So rev-vdW-DF2 missed our pass mark (0.2 eV and 25%, with differences under 50% off and 85% right in sign). Trends between faces are barely tested. No measured case had a halogen, a precursor or a large ligand, or was on Mo or a compound.", "In all 26 whole reactions that were checked against tabulated enthalpies (of metal halides, carbonyls and RuO₄), all four methods put the way from the gaseous precursor to the film too far uphill, by a mean 1.6 to 1.9 eV a molecule (47% to 57% of the mean size). Their spread doesn't show this error, and how it's shared among the steps is unknown.", "A random 75 early fragments were searched again, about three times as hard and from another seed. In rev-vdW-DF2 that found a state over 0.1 eV lower (3% of a mean formation energy) in 6 of them, by at most 0.8 eV. The larger ones among them had had about 50 to 65 starts on PET-MAD, where later ones have 112."], "first_starts_that_became_something_else_on_PET-MAD": {"Zr(cyclo[CCHCHCHCH])CpCl* + Cl*": 8, "Zr([CH]1[CH][CH][C]([CH]2[CH][CH][CH][CH]2)[CH]1)Cl2*": 3, "Zr(cyclo[CCHCCHCH])CpCl2* + H*": 1, "Zr(cyclo[CCCHCHCH])CpCl2* + H*": 1, "others": 1}, "formation_energy_eV": {"reaction": "Zr(solid) + 10 CH4(g) + 2 HCl(g) → Zr(cyclo[CCHCHCHCH])CpCl2* + 16.5 H2(g)", "rev-vdW-DF2": 5.54, "r²SCAN+rVV10": 6.64, "optB88-vdW": 5.23, "RPBE": 8.88, "range": "3.65 eV, 56% of their mean size (1.41 eV without RPBE)", "signs": "agree"}, "in_rev-vdW-DF2": {"bonded": "Zr to 3 Al and 1 Zr; C to 1 Al (×2); Cl to 1 Al (×2)", "bonds_to_the_slab_Å": {"Zr1–Al(s)": [3.02, 3.09, 3.44], "Zr1–Zr(s)": [3.42], "C12–Al(s)": [2.05], "C19–Al(s)": [2.15], "Cl21–Al(s)": [2.38], "Cl22–Al(s)": [2.29]}, "own_bonds_Å": {"Zr1–C2": 2.59, "Zr1–C4": 2.55, "C2–C4": 1.42, "Zr1–C6": 2.53, "C4–C6": 1.42, "Zr1–C8": 2.51, "C6–C8": 1.42, "Zr1–C10": 2.55, "C2–C10": 1.42, "C8–C10": 1.43, "Zr1–C12": 2.42, "C12–C13": 1.43, "C13–C15": 1.41, "C15–C17": 1.4, "C12–C19": 1.49, "C17–C19": 1.43, "Zr1–Cl21": 2.63, "Zr1–Cl22": 2.77}, "bader_charge_e": -1.67, "bader_charges_e": {"Zr1": 1.73, "C2": -0.11, "C4": -0.15, "C6": -0.12, "C8": -0.17, "C10": -0.18, "C12": -0.84, "C13": -0.07, "C15": -0.05, "C17": -0.08, "C19": -0.48, "Cl21": -0.78, "Cl22": -0.82}, "work_function_eV": {"clean": 4.21, "with_it": 4.06}, "d_band_centre_of_the_bonded_atoms_when_clean_eV": 1.24, "largest_move_of_a_slab_atom_Å": 0.16, "poses_and_their_eV_above_it_on_the_structures_mesh": [["Zr to 3 Al and 1 Zr; C to 1 Al (×2); Cl to 1 Al (×2)", 0.0], ["C to 1 Al; Cl to 1 Al", 0.03], ["C to 1 Al; Cl to 1 Al (×2)", 0.05], ["C to 1 Al; Cl to 1 Al", 0.09]], "structure_Å": "Zr1 0.00 0.00 1.87; C2 -0.97 -1.42 3.81; H3 -2.04 -1.42 4.01; C4 -0.03 -0.52 4.37; H5 -0.24 0.29 5.06; C6 1.26 -0.88 3.88; H7 2.19 -0.40 4.16; C8 1.09 -1.96 2.99; H9 1.89 -2.49 2.46; C10 -0.29 -2.30 2.94; H11 -0.73 -3.15 2.41; C12 2.23 0.93 1.92; C13 2.66 2.13 2.55; H14 2.06 3.03 2.63; C15 3.98 2.01 3.04; H16 4.55 2.79 3.54; C17 4.44 0.73 2.73; H18 5.41 0.31 3.00; C19 3.43 0.05 1.98; H20 3.36 -1.04 1.99; Cl21 -0.60 2.49 2.48; Cl22 -2.77 0.07 1.99; Zr(s) -0.40 0.47 -1.49; Al(s) -0.58 2.92 0.14; Al(s) 1.79 1.57 0.01; Al(s) -0.35 -2.19 -0.28; Al(s) 4.38 0.00 0.06; Al(s) -2.82 -0.64 -0.19"}, "run_times": ["a search for a fragment's poses with the learned potential PET-MAD (162 atoms): 1,662 s on 16 vCPUs (AMD EPYC).", "relaxations with a learned potential, and not DFT (162 atoms): 42 s on one shared H100.", "rev-vdW-DF2 relaxation of a slab, 4 runs (140 to 162 atoms): 65 to 1,631 s each on 16 vCPUs (AMD EPYC, Intel Xeon).", "a run of the DFT code that needed more memory (162 atoms): 2,239 s on 16 vCPUs (Intel Xeon).", "rev-vdW-DF2 relaxation of a slab (162 atoms): 617 s on 32 vCPUs (AMD EPYC).", "rev-vdW-DF2 single point on a slab, with a search for lower electronic states, 4 runs (140 to 162 atoms): 54 to 1,018 s each on 16 vCPUs (AMD EPYC, Intel Xeon).", "r²SCAN+rVV10 single point on a slab, with a search for lower electronic states, 2 runs (140 to 162 atoms): 318 to 552 s each on 16 vCPUs (Intel Xeon).", "optB88-vdW single point on a slab, with a search for lower electronic states, 2 runs (140 to 162 atoms): 87 to 233 s each on 16 vCPUs (Intel Xeon).", "RPBE single point on a slab, with a search for lower electronic states, 2 runs (140 to 162 atoms): 33 to 137 s each on 16 vCPUs (AMD EPYC, Intel Xeon).", "rev-vdW-DF2 force constants of an adsorbate by finite differences in the DFT code, 4 runs (162 atoms): 1,273 to 1,466 s each on 16 vCPUs (AMD EPYC, Intel Xeon)."]}